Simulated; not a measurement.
{"property": "capture of carriers at a defect's level", "host": "orthorhombic Si₂N₂O", "formula": "Si2N2O", "space_group": "Cmc2_1", "defect": "P on a site of Si", "symbol": "P_Si", "level": "(-2/-3)", "series": ["Capture at the levels of P_Si in orthorhombic Si₂N₂O", "Capture at the (-2/-3) level of P_Si in orthorhombic Si₂N₂O, alone and with a neighbouring defect", "Capture at the (-2/-3) level of defects on a site of Si in orthorhombic Si₂N₂O", "Capture at the (-2/-3) level of P on a cation's site, in several hosts"], "method": "Every value is calculated by DFT, and not measured, in our plane-wave PAW DFT code. Each is under its method's name: the screened hybrid HSE06; DD-r²SCAN, which is r²SCAN with a share of 1/ε∞ = 0.311 of unscreened exact exchange; the middle-range hybrid HISS; or plain r²SCAN, whose gap is too narrow. The cell has 160 sites, on r²SCAN's lattice, with one mean-value k-point and smooth cutoffs centred on 510 eV (HSE06 and HISS) and 540 eV (DD-r²SCAN and r²SCAN). Each charge's start came from a search of many sites, shapes and spins in r²SCAN and HSE06, on an earlier build. HSE06 relaxed those starts. To find two states that a downhill path joins, one charge's structure is then given the other charge and relaxed. Each method relaxed both states at those spins, and followed each along the line through the minima, with closed shells kept unpolarised. Lower electronic states were searched for at both minima's structures, and not at the other points. The points take a looser SCF tolerance than the default, which moved a test's energy by under 0.2 meV. Where the carrier leaves its orbital on the defect, the difference of the two curves is extended as a straight line. Levels have Kumagai and Oba's correction (Phys. Rev. B 89, 195205), and count from that method's own band edges. The ions beyond the cell are added, as a second vibration that a point charge displaces, to the relaxation energies, Huang–Rhys factors, light, barriers and cross-sections. Cross-sections follow Alkauskas, Yan and Van de Walle (Phys. Rev. B 90, 075202), on each method's anharmonic curves. All take HSE06's electron–phonon coupling with the bands within 26 meV of the edge, uncorrected for the cell's charge, and a point charge's Sommerfeld factor at HSE06's harmonic mean mass. That analysis is by our own code. There is no spin–orbit coupling, dispersion term, vibrational entropy or narrowing of the gap by vibrations.", "lab_check": {"result": "This kind missed most of the marks that were set before it was compared with measurements. Only its levels passed. The figures are HSE06's, mostly for Si, Ge and GaN, and no gate oxide or silicon nitride was checked.", "levels": "Passed in HSE06 and DD-r²SCAN, and missed in the other two. 55 of 57 were found, and missed by 0.13 eV on average (10% of the gap), and by up to 0.67. DD-r²SCAN's missed by 0.13, HISS's by 0.18 and r²SCAN's by 0.28. Differences within a host missed by 0.14 eV, which is 90% of their mean size, though those over 0.2 eV had the right sign in 93% of pairs. The only three in oxides (Ga₂O₃ and ZnO) were all about 0.4 eV too shallow (34 to 71% of their depth). HSE06's gaps of GaN and AlN are 8% too narrow, and the other hybrids' 5 to 16% too wide. Oxides' gaps may be further off.", "relaxation_energies": "Missed. 20 were too large by 0.17 eV on average (53% of the measured mean), as an offset and not a factor, and the other hybrids' were larger still. In GaN about 0.07 eV of that comes from how the measured ones are defined. Changes within a host were good to 28%, and those over 0.1 eV had the right sign in 96% of pairs. Ten phonon energies were 37% too low, largely as they leave out the ions beyond the cell.", "light": "Missed. All 16 energies were too low, by 0.45 eV on average (17%; DD-r²SCAN's missed by 12% and HISS's by 11%) and by up to 1.3 in ZnO, though changes over 0.2 eV within a host all had the right sign. Ten widths in GaN were within 11% on average, but their order was unreliable.", "cross_sections": "Missed badly. 30 of 44 got a value. The 16 that release under three times their relaxation energy were off by a median factor of 10, and by up to 10⁵. The other 14 were off by a median factor of about 6,000, and by up to 10¹⁰ or more, nearly all too low, as were all 7 at attractive centres.", "barriers": "Missed. The cross-sections' own had a value for only 11, which missed by 0.02 eV on average, or as much as their size. Of the 16 classical barriers on the curves, 8 were under 0.1 eV, and the rest were 0.12 to 2.3 eV. So a high barrier or a small cross-section here doesn't show that the real capture is slow."}, "known_error": "A random sample, of 69 levels of 25 defects, was repeated in HSE06 in a cell about twice as large, at one k-point. In gaps over 2 eV the levels moved by 0.3% of the gap on average, the relaxation energies by 1.5% of their mean and the barriers by 5% of theirs. In narrower gaps those were 1.3%, 7% and 27%, the last mostly in a few cases. Cross-sections typically moved under twofold, but at worst by over 10⁵ (in Ge). By the later, fuller set of those repeats, about one in nine distances between the minima, and one in seven Huang–Rhys factors, moved by 10% or more. Searching 26 crossings in all coordinates changed their barriers by about 20% of their mean, and lowered 5 by over 0.1 eV. In a small cell, VASP's HSE06 repeated 172 sums of the two relaxation energies to 0.3% of their mean in the wider gaps, and to 0.5% in the narrower. In one more it ended in another electronic state, and was 55% higher. A barrier that rests on an extended curve is rough. Searching 61 defects again, with three times the random moves, found a lower state at 7 of their 183 stable charges (4%).", "definitions": "Q is the mass-weighted distance along the straight line from the higher charge's minimum (x = 0) to the lower's (x = 1). A charge's relaxation energy is its energy at the other's structure above its own minimum. Its phonon energy is from the cell's curvature along Q about that minimum, and its Huang–Rhys factor counts the phonons in its relaxation. A barrier on the curves is the least classical energy at which the two states meet, with the carrier at its band's edge. Tunnelling or a crossing off the line can make a real activation energy far lower, and a repulsive centre's field adds to it. Marcus's is (released − λ)²/4λ, for the mean relaxation energy λ, where the two are within twofold. A capture is inverted if it releases more than the final charge's relaxation energy. Light's energies are vertical ones, between the level and that band's edge. They're given where they lie in the gap and both charges keep the carrier on the defect, and don't show that it glows. A width is at half height, for a Gaussian. It takes one vibration along the line for all those in the cell, and so is narrower than they would give wherever soft and stiff ones both take part. A cross-section is for direct capture by many phonons alone, into one final structure, and is the coefficient over √(3kT/m), with the density-of-states mass. It leaves out capture through excited or hydrogen-like states, other vibrations, Auger capture and light, so a real one can be far larger. The carrier is taken to be in its band, though many oxides trap holes by themselves. A host's atom between the sites, with an empty site beside it, has sometimes just swung aside by about 1 Å, with its bonds whole. A small v is a vacancy.", "notes_with_values_in_HSE06_unless_they_name_another_method": ["Some of these results are doubtful; see the notes after them."], "band_gap_eV": {"HSE06": 6.6, "DD-r²SCAN": 8.05, "HISS": 7.43, "r²SCAN": 5.63}, "level_above_valence_band_eV": {"HSE06": 5.59, "DD-r²SCAN": 6.66, "HISS": 6.29, "r²SCAN": 4.97}, "distance_between_the_minima_u½Å": {"HSE06": 2.55, "DD-r²SCAN": 2.07, "HISS": 2.12, "r²SCAN": 2.57}, "longest_move_of_an_atom_Å": {"HSE06": 0.32, "DD-r²SCAN": 0.27, "HISS": 0.29, "r²SCAN": 0.32}, "part_of_each_relaxation_energy_from_ions_beyond_the_cell_eV": 0.24, "states": [{"charge": -2, "net_spin_μB": 1, "structure_in_HSE06": "One P lies between the sites, with 1 O at 1.61 Å and 1 N at 1.73 Å. A 4-fold site of Si is empty, 1.86 Å from the P.", "relaxation_energy_eV": {"HSE06": 1.13, "DD-r²SCAN": 1.01, "HISS": 1.01, "r²SCAN": 1.12}, "phonon_energy_meV": {"HSE06": 34, "DD-r²SCAN": 38, "HISS": 37, "r²SCAN": 33}, "Huang_Rhys_factor": {"HSE06": 28.0, "DD-r²SCAN": 22.0, "HISS": 23.0, "r²SCAN": 28.0}}, {"charge": -3, "net_spin_μB": 0, "structure_in_HSE06": "One P lies between the sites, with 1 O at 1.68 Å and 1 N at 1.81 Å. A 4-fold site of Si is empty, 2.07 Å from the P.", "relaxation_energy_eV": {"HSE06": 1.13, "DD-r²SCAN": 1.07, "HISS": 1.1, "r²SCAN": 1.11}, "phonon_energy_meV": {"HSE06": 36, "DD-r²SCAN": 42, "HISS": 42, "r²SCAN": 35}, "Huang_Rhys_factor": {"HSE06": 27.0, "DD-r²SCAN": 22.0, "HISS": 22.0, "r²SCAN": 26.0}}], "electron_capture": {"reaction": "P_Si(-2) + e⁻ → P_Si(-3)", "centre": "repulsive", "energy_released_eV": {"HSE06": 1.01, "DD-r²SCAN": 1.38, "HISS": 1.14, "r²SCAN": 0.66}, "barrier_on_the_curves_eV": {"HSE06": 0.0, "DD-r²SCAN": 0.02, "HISS": 0.0, "r²SCAN": 0.05}, "Marcus's_barrier_eV": {"HSE06": 0.0, "DD-r²SCAN": 0.03, "HISS": 0.0, "r²SCAN": 0.05}, "emitted_light_eV": {"DD-r²SCAN": 0.31}, "absorbed_light_that_frees_the_carrier_eV": {"HSE06": 2.14, "DD-r²SCAN": 2.39, "HISS": 2.16, "r²SCAN": 1.78}, "doubts_on_the_cross_section": "The coupling along the line is very weak, as it is where symmetry forbids it, so other vibrations, or a band just past the edge, may carry the capture. A point charge overstates the repulsion of so heavy or weakly screened a carrier.", "direct_multiphonon_cross_section_at_300_K_cm²": {"HSE06": 6.5e-23, "DD-r²SCAN": 3.1e-23, "HISS": 4.9e-23, "r²SCAN": 1.4e-23}, "its_range_among_the_hybrids_in_decades": 0.3, "in_HSE06": {"coupling_eV_per_u½Å": 0.003, "coupling_taken_at": "P_Si(-3)", "Sommerfeld_factor_at_300_K": 8.3e-07, "coefficient_at_300_K_cm³_per_s": 1.1e-15, "cross_section_cm²": {"150 K": 1.1e-24, "450 K": 4.1e-22}, "its_activation_energy_near_300_K_eV": 0.13}}, "hole_capture": {"reaction": "P_Si(-3) + h⁺ → P_Si(-2)", "centre": "attractive", "energy_released_eV": {"HSE06": 5.59, "DD-r²SCAN": 6.66, "HISS": 6.29, "r²SCAN": 4.97}, "barrier_rests_on_an_extended_curve_in": "HSE06 and r²SCAN", "barrier_on_the_curves_eV": {"HSE06": "over 2.5", "DD-r²SCAN": "over 2.5", "HISS": "over 2.5", "r²SCAN": "over 2.5"}, "Marcus's_barrier_eV": {"HSE06": "over 2.5", "DD-r²SCAN": "over 2.5", "HISS": "over 2.5", "r²SCAN": "over 2.5"}, "emitted_light_eV": {"HSE06": 4.45, "DD-r²SCAN": 5.65, "HISS": 5.27, "r²SCAN": 3.85}, "its_width_at_0_K_eV": {"HSE06": 0.58, "DD-r²SCAN": 0.58, "HISS": 0.57, "r²SCAN": 0.57}, "absorbed_light_that_frees_the_carrier_eV": {"DD-r²SCAN": 7.74, "HISS": 7.38}, "doubts_on_the_cross_section": "In HSE06 the capture releases over three times its relaxation energy, where one vibration gives far too little, and other routes usually take over. An attractive centre often captures much faster through its hydrogen-like states.", "direct_multiphonon_cross_section_at_300_K_cm²": {"HSE06": "under 1e-24", "DD-r²SCAN": "under 1e-24", "HISS": "under 1e-24", "r²SCAN": "under 1e-24"}, "in_HSE06": {"coupling_eV_per_u½Å": 0.073, "coupling_taken_at": "P_Si(-2)", "Sommerfeld_factor_at_300_K": 120.0}}, "agreement_between_methods": {"the_level_lies": {"in the gap's upper half": "HSE06, DD-r²SCAN, HISS and r²SCAN"}, "the_lower_barrier_on_the_curves_is": {"the electron's": "HSE06, DD-r²SCAN, HISS and r²SCAN"}, "the_electron's_capture_is": {"not inverted": "HSE06 and r²SCAN", "inverted": "DD-r²SCAN and HISS"}, "the_hole's_capture_is": {"inverted": "HSE06, DD-r²SCAN, HISS and r²SCAN"}, "range_of_λ_among_the_hybrids_as_percent_of_its_mean": 8}, "atoms_in_HSE06": {"orbital_that_takes_the_carrier": "By Löwdin's projections at x = 0.5 and one k-point, which can make like atoms differ, it has 72% on P1 (mostly p) and 6% on O1 (mostly p), and 1% on the half of the atoms that is furthest from the defect.", "bonds_and_near_distances_that_change_most_Å_from_-2_to_-3": ["N1–P1 1.729 → 1.814", "O1–P1 1.606 → 1.682", "Si4–N4 1.728 → 1.792", "Si1–N1 1.731 → 1.689", "Si2–O1 1.629 → 1.597", "Si3–N1 1.716 → 1.692"], "columns": "atom | place at x = 0, in Å from the defect's middle | move to x = 1, in Å | moments at x = 0 and 1, in μB | Bader charges likewise", "nearest_atoms": ["P1 | 0.47 0.77 0.20 | -0.02 0.18 0.27 | 0.61 0.00 | 1.49 0.82", "O1 | 1.17 -0.67 0.23 | 0.00 0.11 0.12 | 0.09 0.00 | -1.63 -1.63", "N1 | -1.21 0.61 0.58 | -0.12 -0.03 -0.02 | 0.08 0.00 | -2.29 -2.28", "N2 | -0.89 -2.36 0.60 | 0.04 -0.04 -0.02 | 0.00 0.00 | -2.31 -2.31", "N3 | -0.70 -0.83 -2.06 | -0.01 -0.01 -0.03 | 0.01 0.00 | -2.30 -2.31", "Si1 | -1.80 2.02 -0.23 | 0.03 -0.04 -0.03 | 0.03 0.00 | 3.23 3.22", "Si2 | 2.74 -0.84 -0.17 | -0.07 0.04 0.02 | 0.02 0.00 | 3.23 3.22", "Si3 | -1.70 0.31 2.19 | -0.01 0.01 -0.01 | 0.02 0.00 | 3.23 3.23", "O2 | 1.08 2.85 2.51 | 0.05 0.14 0.16 | 0.03 0.00 | -1.70 -1.72", "Si4 | -0.50 3.09 2.23 | 0.07 -0.10 -0.02 | 0.02 0.00 | 3.23 3.18", "N4 | -0.88 4.59 2.99 | 0.00 -0.05 -0.02 | 0.00 0.00 | -2.40 -2.38"]}, "curves_in_HSE06": {"columns": "x | Q in u½Å | the cell's energy in eV above its own minimum, of P_Si(-2) | of P_Si(-3). Brackets mark a point that the curve leaves out, as one charge's electrons are changing their state there or before it, and a dash one that wasn't obtained.", "points": ["-1.70 | -4.35 | 2.609 | (5.325)", "-1.26 | -3.21 | 1.406 | 3.895", "-0.83 | -2.11 | 0.602 | 2.680", "-0.40 | -1.02 | 0.139 | 1.652", "0.00 | 0.00 | 0.000 | 0.888", "0.25 | 0.64 | 0.055 | 0.516", "0.50 | 1.28 | 0.221 | 0.237", "0.75 | 1.91 | 0.499 | 0.061", "1.00 | 2.55 | 0.889 | 0.000", "1.38 | 3.53 | 1.703 | 0.154", "1.75 | 4.46 | 2.729 | 0.617", "2.11 | 5.38 | (3.977) | 1.420", "2.47 | 6.30 | (5.448) | 2.630"]}, "host_crystal": {"primitive_cell_Å": ["0.0000 0.0000 4.8559", "4.4423 2.7505 0.0000", "-4.4423 2.7505 0.0000"], "supercell_matrix": [[-2, 2, 1], [-2, -2, -1], [0, -2, 1]], "nearest_image_Å": 13.5, "means_over_directions_in_r²SCAN": {"optical_permittivity": 3.21, "static_permittivity": 5.98, "mean_longitudinal_optical_phonon_meV": 130}, "masses_of_one_band_and_valley_in_HSE06": {"electron": {"density_of_states": 0.46, "harmonic_mean": 0.46}, "hole": {"density_of_states": 2.3, "harmonic_mean": 2.3}}}, "notes_on_the_results": {"notes_with_values_in_HSE06_unless_they_name_another_method": ["This P_Si(-2) lies 0.03 eV above the lowest that was found at that charge. The level between the two charges' lowest states is at 5.62 eV from the valence band's edge.", "In P_Si(-2), P has left its site.", "P_Si(-2) is never the lowest charge (a negative U), by at least 0.36 eV: -1 and -3 are equal at 5.98 eV from the valence band's edge.", "In P_Si(-3), P has left its site.", "When the lowest P_Si(-2) was given an electron, it relaxed to a state 0.33 eV above the lowest P_Si(-3)."]}, "run_times": ["HSE06 relaxation and search for lower electronic states in our DFT code, 4 runs (160 atoms): 18 to 24 s each on one H100.", "HSE06 in our DFT code: both charges' relaxations, the points of both curves, and the searches for lower electronic states (160 atoms): 138 s on one H100.", "HSE06 relaxation of the perfect supercell, and band edges in the primitive cell, in our DFT code (160 atoms): 15 s on one H200.", "HSE06 electron–phonon couplings with the band edges in our DFT code (160 atoms): 118 s on one H100.", "DD-r²SCAN in our DFT code: both charges' relaxations, the points of both curves, and the searches for lower electronic states (160 atoms): 187 s on one H100.", "DD-r²SCAN relaxation of the perfect supercell, and band edges in the primitive cell, in our DFT code (160 atoms): 26 s on one H200.", "HISS in our DFT code: both charges' relaxations, the points of both curves, and the searches for lower electronic states (160 atoms): 186 s on one H100.", "HISS relaxation of the perfect supercell, and band edges in the primitive cell, in our DFT code (160 atoms): 36 s on one H200.", "r²SCAN in our DFT code: both charges' relaxations, the points of both curves, and the searches for lower electronic states (160 atoms): 519 s on 32 vCPUs (AMD EPYC 9755).", "r²SCAN relaxation of the perfect supercell, and band edges in the primitive cell, in our DFT code (160 atoms): 18 s on 32 vCPUs (AMD EPYC)."]}